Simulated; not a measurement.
{"formula": "KNa2NpF6", "space_group": "R3", "property": "refractive index and optical absorption", "method": {"name": "r²SCAN by independent particles, moved to HSE06's gap, without excitons, local fields, phonons or spin–orbit coupling", "program": "dft", "known_error": "We have no test on magnets, and in our tests on 54 other crystals with direct gaps over 1.2 eV, it missed the refractive index measured below the gap by 3% on average."}, "notes": ["In a magnet one shift for all transitions is crude, and those within an ion's own shell, which colour many such crystals, are missing. With Np, spin–orbit coupling could lower the edge by anything from almost nothing to about 1.2 eV, and no value from this spectrum is corrected for that. If p, d or f levels of Np form a band edge, spin–orbit coupling mixes them, which can brighten a weak or forbidden transition, though not one that parity forbids, and can shrink the spread between polarisations. r²SCAN misplaces the f levels of Np, so the transitions from or to them are unreliable.", "Spin–orbit coupling, which is left out, splits a partly filled f shell, and may change the gap and this spectrum markedly.", "The onsets share the error of HSE06's gap. We have no test on such magnets, and in our tests on four magnetic dioxides of actinides HSE06 missed the measured gap by 0.3 eV on average.", "The remaining notes are on the crystal's structure and ground state.", "A partly filled 5f shell has several states in r²SCAN, and a calculation can end in one that is up to 0.1 eV per atom above the lowest, with another gap and another ranking of the magnetic orders.", "The ground state's moments on neptunium are the spins alone, without the orbital moments that spin–orbit coupling brings. The real moments on neptunium, and their order, may be quite different, or they may vanish.", "r²SCAN puts the filled 5f levels of neptunium too high and the empty ones too low, so the real gap may be much wider than r²SCAN's, as it was by 1.5 to 2 eV in our tests of three dioxides.", "With spin–orbit coupling a gap in r²SCAN is usually too narrow, so it needn't be nearer the real one than the gap without.", "r²SCAN can choose the wrong magnetic order, or give one to a crystal that really has none."], "caution": "The crystal's structure or ground state is in some doubt; see the notes after the results.", "values": {"refractive_index_at_long_wavelengths": 1.47, "electronic_permittivity": 2.15, "refractive_index_at_589_nm": 1.48, "refractive_index_at_589_nm_by_polarisation": {"across c": 1.47, "along c": 1.5}, "birefringence_at_long_wavelengths": 0.017, "birefringence_at_589_nm": 0.023, "abbe_number": 39, "onset_of_direct_absorption_at_1_per_μm_eV": 3.28, "onset_above_band_gap_eV": 0.17, "onset_of_direct_absorption_at_10_per_μm_eV": 5.28, "direct_absorption_at_589_nm_per_μm": 0, "efficiency_of_an_ideal_solar_cell_0.5_μm_thick_by_direct_absorption_percent": 1.3}, "structure": {"cell": {"a": 6.018, "c": 15.359}, "sites": [["K", "3a", 0, 0, 0], ["Na", "3a", 0, 0, 0.2242], ["Na", "3a", 0, 0, 0.7289], ["Np", "3a", 0, 0, 0.5127], ["F", "9b", 0.0379, 0.6897, 0.7984], ["F", "9b", 0.1023, 0.3708, 0.2889]], "relaxed_in": "r²SCAN", "starting_structure": "a calculated one from the Alexandria database"}, "ground_state": {"method": "r²SCAN", "program": "dft", "energy_above_hull_meV_per_atom": 69, "magnetic_order": "ferromagnetic", "kind_of_order_is_decided_in_this_method": false}, "notes_on_the_results": {"notes": ["Every transition is moved up by 1.39 eV, which makes the least direct gap 3.16 eV, as in HSE06. The band gap in HSE06 is 3.11 eV, and without phonons nothing is absorbed between the two.", "The transition across r²SCAN's least direct gap, at Γ, is forbidden or nearly so: its Kane energy 2|p|²/m is under 0.01 eV. No transition at that point up to 3.0 eV higher has a mean Kane energy of 1 eV.", "Some polarisation reaches 1 per μm at 3.26 eV, and at 3.52 eV all of them do, a spread of 0.26 eV. By axis, it is first reached at 3.43 eV across c and 3.26 eV along c. In between, the strongest absorption falls back to 0.14 per μm, at 3.37 eV.", "Up to 10 eV, the mean ε₂, smoothed by 0.1 eV, has a peak of 1.2 at 5.5 eV.", "Sunlight (AM1.5G) offers 1.3 mA/cm² above the band gap of 3.11 eV, of which a film 500 nm thick on a mirror, with no reflection at its front, absorbs 0.5 by direct transitions. With only the radiative loss of a perfect absorber with that gap, a film's efficiency would be 1.3%.", "The remaining notes are on the crystal's structure and ground state.", "The magnetic order is undecided, since the lowest states are too close to rank with confidence.", "The gap depends on the order: in r²SCAN and on the same k-points, another state, with opposed spins and no net moment, has a gap that is 0.09 eV wider.", "The magnetic order is in doubt, since the runs that ranked the orders may have filled the orbitals differently."]}, "run_times": {"this_property": ["HSE06 single point with band energies, 2 runs (10 atoms, 50 k-points, bands at 2 k-points, spin-polarised): 3.3 to 3.4 min each on 16 vCPUs (Intel Xeon).", "PBEsol+U single point, 3 runs (10 atoms, 16 k-points, spin-polarised): 8 to 29 s each on 4 vCPUs (Intel Xeon), summing to 62 s.", "PBEsol+U search for the lowest filling of the orbitals (10 atoms, 16 k-points, spin-polarised, light settings): 81 s on 4 vCPUs (Intel Xeon).", "r²SCAN single point with independent-particle optics, 2 runs (10 atoms, 6×6×6 k-mesh, spin-polarised): 14 min (1 k-point for the optics, 28 empty bands) and 45 min (46 empty bands, k·p interpolation between the k-points) on 4 vCPUs (Intel Xeon).", "Together these used 5.9 vCPU-hours."]}}